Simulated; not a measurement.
{"formula": "CeIrSn", "space_group": "P-62m", "property": "plasma frequency and Fermi velocity", "method": {"name": "r²SCAN", "program": "The DFT code and BoltzTraP2 26.3.1", "known_error": "In our tests on 28 metals, its plasma frequencies missed the measured ones by 13% in the median and were mostly too high, most of all in the magnets Fe and FeSn, at 1.7 and 2.6 times the measured."}, "notes": ["BoltzTraP2 interpolated the bands from 663 irreducible k-points. The sums over the Fermi surface are at 300 K, without spin–orbit coupling, averaged over magnetic domains. The plasma frequency is Drude's, unscreened. All electrons are taken to have one mean free path λ, which isn't calculated. Correlations that make electrons heavier are left out.", "These are the figures of the magnetic order that is given, and can change much with that order.", "Where Ce's 4f states lie at the Fermi level, their correlation can make the real velocity and plasma frequency far lower.", "The remaining notes are on the crystal's structure and ground state.", "r²SCAN leaves the 4f electron of trivalent Ce at the Fermi level, which can make an insulator a metal. A partly filled 4f shell has several states in r²SCAN, and a calculation can end in one that is up to 0.1 eV per atom above the lowest.", "r²SCAN can give a metal moments that are too large, or that the real one lacks, and can choose the wrong order."], "caution": "The crystal's structure or ground state is in some doubt; see the notes after the results.", "structure": {"cell": {"a": 7.466, "c": 4.075}, "sites": [["Ce", "3f", 0.414, 0, 0], ["Ir", "1a", 0, 0, 0], ["Ir", "2d", "1/3", "2/3", 0.5], ["Sn", "3g", 0.7483, 0, 0.5]], "relaxed_in": "r²SCAN", "starting_structure": "a calculated one from the Materials Project"}, "values": {"plasma_frequency_eV": 1.39, "rms_fermi_velocity_1e5_m_per_s": 1.35, "resistivity_times_mean_free_path_1e-16_ohm_m2": 47.4, "lowest_plasma_frequency_eV": 0.99, "highest_plasma_frequency_eV": 1.96, "resistivity_times_mean_free_path_along_best_axis_1e-16_ohm_m2": 26.4, "resistivity_times_mean_free_path_along_worst_axis_1e-16_ohm_m2": 78.5}, "ground_state": {"method": "r²SCAN", "program": "dft", "energy_above_hull_meV_per_atom": 0, "magnetic_order": "antiferromagnetic", "kind_of_order_is_decided_in_this_method": false}, "notes_on_the_results": {"notes": ["The plasma frequency is 0.99 eV in the ab plane and 1.96 along c, with a root mean square of 1.39. On their own k-mesh, these sums have 0.89 states per eV and atom at the Fermi level.", "The resistivity times λ is 78.5 × 10⁻¹⁶ Ω m² in the ab plane and 26.4 along c, with a harmonic mean of 47.4.", "The remaining notes are on the crystal's structure and ground state.", "Learned potentials relaxed some other structures of this formula and put them higher, and DFT didn't calculate them, so one may still be lower.", "The magnetic order is undecided, since the states that were compared may fill their orbitals differently.", "In its magnetic order, a distortion shifts atoms by up to 0.06 Å, which is averaged out in the structure that is given."]}, "run_times": {"this_property": ["r²SCAN single point with band energies, 8 runs (18 atoms, 288 k-points, spin-polarised): from 4.9 min (bands at 48 k-points) to 17 min (bands at 331 k-points) on 16 vCPUs (AMD EPYC), summing to 99 min.", "BoltzTraP2, band interpolation and Boltzmann transport, 4 runs (18 atoms, 48 bands): from 9 s (112 irreducible k-points) to 16 s (663 irreducible k-points) on 4 vCPUs (AMD EPYC), summing to 49 s.", "Together these used 26 vCPU-hours."]}}